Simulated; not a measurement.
{"formula": "VRh4Pt2", "space_group": "C2/m", "property": "Bader charges", "method": {"name": "r²SCAN, with Bader's analysis of the density", "program": "our DFT code", "known_error": "In our tests on over 100 crystals, our DFT code's and VASP's mean charges of an element differed by 0.01 e in the median, and by about 0.3 e at most, in perchlorates, where our DFT code's match a calculation with all the electrons."}, "notes": ["Sites are numbered by element in the order of the structure's list, and are given only where an element's atoms differ by 0.05 e or more.", "A Bader charge is not an oxidation state: in a salt it's usually smaller, and in an alloy it also counts how the atoms share the space.", "Our own script averages the atoms' charges, and gives any maximum of the density on a bond between two like atoms of a non-metal or metalloid to those atoms.", "Electrons between the atoms, as in an electride, count as an atom's unless the density has a maximum there.", "The values leave out spin–orbit coupling."], "structure": {"cell": {"a": 8.574, "b": 3.83, "c": 6.029, "beta": 97.96}, "sites": [["V", "2a", 0, 0, 0], ["Rh", "4i", 0.1409, 0, 0.4178], ["Rh", "4i", 0.4329, 0, 0.2887], ["Pt", "4i", 0.2884, 0, 0.8609]], "relaxed_in": "r²SCAN", "starting_structure": "a calculated one from the Alexandria database"}, "values": {"mean_charges_e": {"V": 1.37, "Rh": -0.07, "Pt": -0.54}, "charges_of_unlike_sites_e": {"Rh1": -0.05, "Rh2": -0.1}, "mean_basin_volumes_Å3": {"V": 8.9, "Rh": 14.1, "Pt": 16.4}}, "ground_state": {"method": "r²SCAN", "program": "our DFT code", "energy_above_hull_meV_per_atom": 39, "magnetic_order": "none"}, "run_times": {"this_property": ["Our DFT code, r²SCAN single point with Bader charges (7 atoms, 972 k-points): 15 s on 16 vCPUs (AMD EPYC)."]}}